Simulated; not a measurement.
{"formula": "NbMn4Pt", "space_group": "F-43m", "property": "relaxed structure and formation energy", "method": {"name": "r²SCAN", "program": "dft", "known_error": "On magnetic metals in our tests, it missed measured formation enthalpies by 0.08 eV per atom and volumes by 2% on average. Its competing phases and elements may have used any of our builds. Put on one zero, their energies agreed within 0.13 meV per atom in nine of ten, but about one magnetic run in fifty ended in another state."}, "notes": ["A learned potential took the relaxation's first steps, and DFT finished it. No distortion of lower symmetry was looked for, except any that an order of spins or orbitals brings, so the crystal may be unstable against one.", "The values with spin–orbit coupling rest on a further run, with no atom moved and the spins started along c. All the others leave it out.", "The hull is built from a list of measured and predicted phases of these elements, in the same method. Most of those were relaxed by a learned potential and then loosely by DFT, which in a few left the potential's cell as it was.", "In our tests the cohesive energies of 22 transition metals missed by 0.4 eV per atom on average, and a compound carries its elements' errors in proportion.", "The states at the Fermi level are averaged over about 0.1 eV.", "The formation energy is relative to bcc Nb, antiferromagnetic δ-Mn (lower in r²SCAN than its usual form) and fcc Pt.", "Our list of phases has no other structure of this formula, so none was compared.", "r²SCAN can give a metal moments that are too large, or that the real one lacks, and can choose the wrong order."], "caution": "Some of these results are doubtful; see the notes after them.", "structure": {"cell": {"a": 6.938}, "sites": [["Nb", "4a", 0, 0, 0], ["Mn", "16e", 0.6236, 0.6236, 0.6236], ["Pt", "4c", 0.25, 0.25, 0.25]], "relaxed_in": "r²SCAN", "before_relaxation": {"source": "a calculated one from the Alexandria database", "space_group": "F-43m", "cell": {"a": 6.736}, "sites": [["Nb", "4a", 0, 0, 0], ["Mn", "16e", 0.6213, 0.6213, 0.6213], ["Pt", "4c", 0.25, 0.25, 0.25]]}}, "values": {"formation_energy_eV_per_atom": -0.131, "energy_above_hull_meV_per_atom": 201, "cohesive_energy_eV_per_atom": 4.3, "band_gap_eV": 0.0, "states_at_fermi_level_per_eV_per_atom": 0.84, "unenhanced_sommerfeld_coefficient_mJ_per_K2_per_mol_of_atoms": 1.99, "density_g_per_cm3": 10.1, "volume_Å3_per_atom": 13.92, "magnetic_order": "antiferromagnetic", "kind_of_order_is_decided_in_this_method": true, "net_moment_μB_per_formula_unit": 0.0, "formation_energy_with_spin_orbit_eV_per_atom": -0.13, "band_gap_with_spin_orbit_eV": 0.0, "states_at_fermi_level_with_spin_orbit_per_eV_per_atom": 0.85, "dimensions_of_bonding": 3, "is_polar": false, "nearest_neighbours_Å": {"Mn–Mn": 2.42, "Mn–Pt": 2.87, "Nb–Mn": 2.88}, "neighbours": {"Nb": "12 Mn at 2.88 Å and 4 Pt at 3.00 Å", "Mn": "6 Mn (3 at 2.42 and 3 at 2.48 Å), 3 Pt at 2.87 Å and 3 Nb at 2.88 Å [icosahedron]", "Pt": "12 Mn at 2.87 Å and 4 Nb at 3.00 Å"}, "lowest_mixture_of_other_formulas": [{"formula": "Mn3Pt", "space_group": "I4/mmm", "share_of_atoms": 0.61, "formation_energy_eV_per_atom": -0.479, "structure_is_by_analogy": true}, {"formula": "NbMn2", "space_group": "Ama2", "share_of_atoms": 0.314, "formation_energy_eV_per_atom": -0.037}, {"formula": "Nb13Pt3", "space_group": "Fm-3", "share_of_atoms": 0.076, "formation_energy_eV_per_atom": -0.37, "structure_is_from": "our own calculations"}], "energy_above_that_mixture_meV_per_atom": 201}, "notes_on_the_results": {"notes": ["In its magnetic order, a distortion strains the crystal by up to 0.9% and shifts atoms by up to 0.04 Å, which is averaged out in the structure that is given."]}, "run_times": {"relaxation_and_ground_state": ["The learned potential PET-OMat, first guess at the structure, which DFT may not use (6 atoms): 9 s on 4 vCPUs (AMD EPYC).", "r²SCAN single point, 2 runs (6 atoms, spin-polarised): 10 s (5×5×5 k-mesh) and 28 s (8×8×8 k-mesh, light settings) on 4 vCPUs (AMD EPYC).", "r²SCAN relaxation (6 atoms, 8×8×8 k-mesh, spin-polarised, 9 steps): 25 s on 4 vCPUs (AMD EPYC).", "r²SCAN relaxation, 4 runs (spin-polarised): from 11 s (6 atoms, 432 k-points, 7 steps) to 32 s (12 atoms, 216 k-points, 8 steps) on 16 vCPUs (AMD EPYC), summing to 89 s.", "r²SCAN single point, 15 runs (spin-polarised): from 9 s (6 atoms, 8×8×8 k-mesh, light settings) to 32 s (12 atoms, 256 k-points, light settings) on 4 vCPUs (AMD EPYC), summing to 4.2 min.", "r²SCAN single point, 6 runs (12 atoms, spin-polarised): from 9 s to 19 s (both of those: 256 k-points, light settings) on 16 vCPUs (AMD EPYC), summing to 82 s.", "r²SCAN single point with band energies (12 atoms, 490 k-points, bands at 144 k-points, spin-polarised): 35 s on 16 vCPUs (AMD EPYC).", "r²SCAN single point with density of states (12 atoms, 108 k-points, 864-point k-mesh for the density of states, spin-polarised): 14 s on 16 vCPUs (AMD EPYC).", "r²SCAN+SOC single point with density of states (12 atoms, 108 k-points, 864-point k-mesh for the density of states): 25 s on 16 vCPUs (AMD EPYC).", "Together these used 87 vCPU-minutes."]}}